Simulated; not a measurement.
{"formula": "LaMgInGe2", "space_group": "P3m1", "property": "spin–orbit splittings at the band edges", "method": {"name": "r²SCAN with spin–orbit coupling", "program": "dft", "known_error": "In our tests on 11 semiconductors with no atom heavier than tellurium, r²SCAN's split-off energies were typically 5% under the measured ones (in Carrier and Wei, arXiv:cond-mat/0403409), while its gaps are usually too narrow, and its spin splittings have had only one test against measurement (Sakano et al., arXiv:1205.3005)."}, "notes": ["The bands, and so the gap, were made self-consistent with spin–orbit coupling, with no atom moved."], "caution": "The crystal's structure or ground state is in some doubt; see the notes after the results.", "values": {"r²SCAN_gap_without_the_coupling_eV": 0.07, "r²SCAN_gap_with_the_coupling_eV": 0.0}, "structure": {"cell": {"a": 4.474, "c": 7.275}, "sites": [["La", "1a", 0, 0, 0], ["Mg", "1b", "1/3", "2/3", 0.356], ["In", "1c", "2/3", "1/3", 0.6221], ["Ge", "1b", "1/3", "2/3", 0.7571], ["Ge", "1c", "2/3", "1/3", 0.2433]], "relaxed_in": "r²SCAN", "starting_structure": "a guess, made by putting other elements into another crystal's structure, and relaxing or resizing it with learned potentials"}, "ground_state": {"method": "r²SCAN", "program": "dft", "energy_above_hull_meV_per_atom": 0, "magnetic_order": "none"}, "notes_on_the_results": {"notes": ["With the coupling any gap is under 0.05 eV in this functional, so there are no band edges to tell of.", "The remaining notes are on the crystal's structure and ground state.", "In r²SCAN, a gap as narrow as this crystal's is often half the real one, or less."]}, "run_times": {"this_property": ["r²SCAN+SOC single point with band energies (5 atoms, 288 k-points, with a search for the band edges over many further k-points): 22 s on 16 vCPUs (AMD EPYC)."]}}